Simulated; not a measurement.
{"formula": "LiCuMnCl4", "space_group": "Imma", "property": "electric field gradients and quadrupole couplings", "method": {"name": "r²SCAN+U (U = 1.7 eV on Mn)", "program": "dft", "known_error": "In our tests on 74 crystals, none a known magnet or with a U, 83 quadrupole couplings lay typically 10% from the measured ones, but small ones can be far off, and in four salts with nearly degenerate d orbitals Fe's Mössbauer splittings were mostly 1.6 to 3 times too large."}, "notes": ["The gradients are for atoms at rest. Vzz is the tensor's principal value of largest size. A coupling is the size of eQVzz/h, for the isotope's tabulated quadrupole moment Q (Stone, IAEA, INDC(NDS)-0833, 2021). A site's number counts its element's sites in the structure's order.", "The gradients are those of the magnetic state, whose order, uneven filling of the orbitals or slight distortion can give a site a gradient or an asymmetry that the structure's symmetry forbids. Where it makes a site's atoms differ, the largest is given. An NQR line leaves out the hyperfine field of that order, which would split it.", "The remaining notes are on the crystal's structure and ground state.", "r²SCAN binds monovalent Cu in halides too weakly against divalent Cu and the metal, by 0.3 to 0.5 eV for each Cu atom in our tests against measurement. So it makes the real CuCl, CuBr and CuI unstable, and halides with less Cu too stable.", "In our tests on five chlorides and bromides, the gap in r²SCAN with a U was up to 1.5 eV too narrow.", "r²SCAN+U can choose the wrong magnetic order, or give one to a crystal that really has none."], "caution": "Some of these results are doubtful; see the notes after them.", "values": {"sites": {"Li": {"Vzz_1e21_V_per_m2": 0.046, "asymmetry": 0.49, "isotope": "7Li", "quadrupole_coupling_size_MHz": 0.045, "highest_NQR_line_MHz": 0.023}, "Cu": {"Vzz_1e21_V_per_m2": -1.49, "asymmetry": 0.65, "Vzz_axis": "along b", "isotope": "63Cu", "quadrupole_coupling_size_MHz": 7.9, "highest_NQR_line_MHz": 4.22}, "Mn": {"Vzz_1e21_V_per_m2": -1.79, "asymmetry": 0.2, "isotope": "55Mn", "quadrupole_coupling_size_MHz": 14.3, "highest_NQR_line_MHz": 4.24}, "Cl1": {"Vzz_1e21_V_per_m2": 7.25, "asymmetry": 0.66, "isotope": "35Cl", "quadrupole_coupling_size_MHz": 14.3, "highest_NQR_line_MHz": 7.66}, "Cl2": {"Vzz_1e21_V_per_m2": 5.7, "asymmetry": 0.96, "isotope": "35Cl", "quadrupole_coupling_size_MHz": 11.3, "highest_NQR_line_MHz": 6.44}}}, "structure": {"cell": {"a": 7.256, "b": 7.433, "c": 10.344}, "sites": [["Li", "4c", 0.25, 0.25, 0.25], ["Cu", "4e", 0, 0.25, 0.6423], ["Mn", "4a", 0, 0, 0], ["Cl", "8h", 0, 0.0133, 0.2423], ["Cl", "8i", 0.2439, 0.25, 1.0004]], "relaxed_in": "r²SCAN+U (U = 1.7 eV on Mn)", "starting_structure": "a calculated one, made by putting other elements into a structure from the Materials Project or the Crystallography Open Database and relaxing it with the learned potential PET-OMat"}, "ground_state": {"method": "r²SCAN+U", "program": "dft", "energy_above_hull_meV_per_atom": 14, "magnetic_order": "antiferromagnetic"}, "notes_on_the_results": {"notes": ["By Löwdin's projections, Cu's d orbitals hold 9.90 electrons, and dxy + dx²−y² − (dxz + dyz)/2 − dz² is +0.01, with z along the axis of Vzz. These counts move charge from anions to cations, so they compare only between sites with like neighbours, and to about 0.03 electron. A positive imbalance makes Vzz more positive, but uneven p orbitals, which aren't counted, often outweigh it.", "Where the asymmetry is near 1, Vzz's sign and axis say little."]}, "run_times": {"this_property": ["r²SCAN+U single point with electric field gradients (28 atoms, 72 k-points, spin-polarised): 30 s on 16 vCPUs (Intel Xeon).", "r²SCAN+U single point (28 atoms, 72 k-points, spin-polarised): 80 s on 16 vCPUs (Intel Xeon).", "Together these used 29 vCPU-minutes."]}}